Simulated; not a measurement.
{"material": "amorphous SiO₂/largely crystalline HfO₂ with an oxide layer of Zr, at 10.9×10¹⁴ cations/cm²", "family": "thinner and thicker dipole layers between amorphous silica and largely crystalline hafnia", "design": {"dopant": "Zr", "codopant": null, "share": 50, "cations": 12}, "added_cations_1e14_per_cm2": {"Zr": 10.88}, "method": "Learned potentials made this structure. NEP89 quenched the two films, and PET-MAD relaxed them, and then, with every mass set to 25 u, melted the middle of the stack at 5000 K, held it at 3200 K for 4.5 ps, cooled it to 1400 K in 9 ps and then to 100 K, and relaxed it. r²SCAN at 500 eV (PAW, Γ point, dipole correction) then relaxed it for up to 12 steps, towards 0.12 eV/Å. Atoms tagged 0 stayed where the potentials put them, and those tagged 2 moved as one body. The undoped stacks' and crystalline oxides' values were calculated beforehand in the DFT code, with the same PAW files. A threshold shift is the vacuum step of a blank, which is the same stack with a layer of HfO₂, less this stack's. The blank's layer has as many cations as this one. What HSE06 adds to the blank is taken from a blank with eight. No cell was tested for whether bonds still join the silica to the hafnia.", "check_against_measurements": "At this dose the method failed its check. With La, Al and Y, mean shifts from the blank were 0.37 V off, where predicting no shift gives 0.29, though the three came out in the measured order. From the stack with no layer, which wasn't the check's zero, they were 0.20 V off. The measured values were interpolated or scaled from other doses, and the other elements and quantities are unchecked at this one. No measured shift was compared for Zr.", "limits": "There is no silicon channel, gate metal or fixed charge, and the layer was put at the interface by hand. The potentials have no explicit long-range electrostatics. PET-MAD's energies favour large dipoles more than r²SCAN's do, so it probably exaggerates differences between layers. The slab's free faces can set its gap. The melt's height is fixed by an assumed volume for each oxide, which the added thickness mostly repeats.", "note": "This is one small glass. Its step scatters from glass to glass by 0.6 to 1.2 V, depending on the layer, so only the mean of many is a prediction. A state's shares are as the DFT code divides it among the atoms, and another division would give other shares.", "zero_of_the_shifts": "The blank only adds HfO₂ to HfO₂, which should shift nothing, yet its vacuum step lies 0.41 ± 0.05 V from that of the stack with no layer, for an unknown cause. So the zero of these shifts is unsure by about that much, and those from the blank were mostly more negative than the measured ones. This layer's mean shift is negative from the blank and positive from the stack with no layer, so the calculation doesn't show which way it moves a threshold.", "threshold_shift_of_all_cells_V": {"mean": -0.118, "standard_error": 0.066, "cells": 128, "mean_from_the_stack_with_no_layer": 0.292}, "r2SCAN": {"vacuum_step_hafnia_less_silica_eV": -1.159, "slab_gap_eV": 3.986, "highest_filled_state_shares": {"Si": 0.0, "O": 0.96, "Hf": 0.04, "Zr": 0.0}, "lowest_empty_state_shares": {"Si": 0.0, "O": 0.34, "Hf": 0.09, "Zr": 0.56}, "threshold_shift_V": -0.561, "largest_force_left_eV_per_angstrom": 0.098, "dopants": {"Zr": {"effective_coordination_number": 4.94, "oxygen_bond_angstrom": 2.072, "share_of_its_oxygens_on_Si": 0.33, "share_of_its_oxygens_on_Hf": 0.41}}, "Si_O_Si_bridges": 41, "oxygens_on_one_Si": 14, "O_O_bonds": 0}, "structure_from_the_learned_potentials": {"cell_angstrom": [10.5, 10.5, 31.0], "elements": "Si O O Si Si O O O O Si O O O Si O Si O Si O O O O Si O Si Si Si Si O O Si O O O Si Si Si Si O O O O Si O O O Si O O O O O O O O Si O O O O O O O O O Si O Si O Si O Si O O O Hf O O Hf O Hf Hf Hf O O Hf Hf O Hf O O O Hf O Hf O O O O O Hf Hf O O Hf O Hf O O O O O O Hf Hf O O Hf O O O O O Hf O Hf O O O Hf O Hf O O O Hf Hf O O Hf O O O O O O Zr O Zr O Zr O O O O Zr O O O O O Zr Zr Zr O O O O O O O O Zr O O Zr Zr Zr O Zr", "tags": "011110101110101011011100011100110011010010000101001111111101111000100001212211212121211222211211112122212211112111122122121122222212211212112121111111111111111111111111111111111111", "positions_angstrom": [[6.169, 8.598, 8.648], [3.512, 3.124, 12.041], [9.711, 3.129, 9.903], [9.82, 9.8, 10.705], [5.966, 4.555, 14.482], [3.147, 6.063, 6.889], [2.266, 4.907, 10.814], [7.966, 6.501, 6.146], [5.271, 8.153, 9.902], [7.949, 6.393, 15.272], [4.524, 4.293, 15.218], [3.481, 0.656, 8.309], [4.592, 1.629, 16.859], [1.668, 5.991, 7.579], [6.208, 9.162, 12.114], [1.436, 3.488, 6.28], [1.997, 7.999, 14.053], [0.595, 0.615, 15.31], [7.749, 8.847, 8.84], [9.446, 3.418, 12.491], [4.947, 1.39, 10.37], [1.466, 7.258, 11.614], [9.06, 3.06, 6.626], [9.16, 4.525, 7.27], [2.323, 1.757, 8.496], [9.314, 4.199, 11.058], [6.28, 4.873, 11.472], [1.258, 6.11, 10.48], [2.502, 4.258, 5.267], [5.231, 5.897, 5.489], [9.071, 8.089, 9.354], [7.791, 4.743, 10.925], [0.892, 1.212, 9.018], [1.892, 6.64, 9.059], [5.367, 7.949, 11.498], [7.613, 4.021, 16.829], [6.396, 6.218, 6.633], [2.64, 7.301, 12.739], [6.425, 4.864, 7.57], [9.197, 1.808, 7.659], [6.534, 6.101, 14.547], [5.918, 7.503, 7.489], [6.14, 3.351, 6.993], [2.119, 2.193, 6.944], [5.834, 2.175, 8.063], [3.042, 2.873, 9.442], [3.899, 4.96, 5.916], [3.899, 8.145, 12.198], [10.445, 3.09, 5.685], [4.702, 3.563, 6.244], [1.309, 4.14, 13.146], [4.754, 1.629, 13.794], [10.265, 5.506, 10.727], [10.338, 10.493, 12.057], [5.92, 6.437, 11.659], [4.21, 2.884, 10.572], [5.283, 4.095, 10.434], [9.075, 0.596, 10.005], [7.493, 2.953, 6.111], [2.034, 3.454, 15.643], [8.918, 8.416, 10.994], [10.443, 9.03, 9.344], [0.302, 0.934, 16.857], [9.209, 6.753, 8.477], [0.376, 6.528, 6.658], [5.028, 0.92, 8.727], [9.361, 5.873, 14.632], [9.854, 1.72, 9.141], [5.696, 10.062, 8.227], [9.309, 6.097, 7.028], [1.32, 4.409, 7.64], [2.627, 4.456, 12.308], [7.426, 10.131, 23.915], [9.204, 8.871, 22.078], [2.172, 2.395, 25.681], [5.676, 3.767, 24.206], [9.209, 9.622, 18.288], [10.409, 1.932, 14.524], [3.928, 6.35, 25.308], [2.958, 0.989, 21.086], [2.175, 3.765, 24.208], [5.834, 1.465, 18.422], [9.175, 9.017, 24.208], [5.59, 8.698, 22.121], [5.678, 5.205, 25.732], [7.283, 2.2, 21.563], [0.522, 7.68, 21.632], [7.424, 7.605, 23.724], [0.428, 6.352, 25.308], [0.423, 7.604, 23.724], [9.175, 7.646, 25.682], [5.821, 6.219, 21.32], [4.335, 10.061, 21.046], [5.677, 10.455, 25.731], [0.813, 8.128, 18.384], [7.649, 1.178, 19.636], [5.053, 5.995, 18.322], [9.126, 6.37, 21.885], [2.172, 7.645, 25.683], [0.47, 9.107, 20.15], [2.175, 9.016, 24.21], [7.427, 6.352, 25.308], [3.92, 7.604, 23.725], [5.11, 10.294, 19.246], [0.426, 1.102, 25.306], [0.425, 10.13, 23.918], [0.294, 2.362, 21.486], [5.736, 3.576, 22.143], [2.068, 3.345, 22.04], [2.317, 8.702, 22.137], [0.422, 2.354, 23.722], [5.588, 1.039, 21.702], [9.051, 3.294, 17.065], [9.18, 5.013, 20.478], [7.367, 7.48, 21.597], [9.175, 10.455, 25.732], [3.919, 2.354, 23.722], [5.742, 4.752, 19.717], [0.427, 4.881, 23.919], [2.176, 10.454, 25.732], [1.972, 6.235, 21.567], [5.673, 2.397, 25.677], [3.923, 8.104, 20.151], [3.891, 6.913, 21.746], [2.178, 5.204, 25.733], [3.926, 1.103, 25.306], [9.173, 2.397, 25.677], [3.926, 4.88, 23.918], [5.673, 7.646, 25.68], [9.176, 3.768, 24.206], [9.301, 3.611, 22.062], [7.426, 1.103, 25.305], [3.925, 10.13, 23.918], [10.302, 9.789, 14.799], [2.685, 4.262, 18.099], [5.675, 9.018, 24.207], [3.961, 2.668, 21.55], [7.421, 2.356, 23.721], [4.97, 2.775, 19.714], [9.132, 10.151, 20.438], [9.177, 5.205, 25.732], [9.068, 1.093, 21.877], [7.426, 4.882, 23.916], [3.508, 9.474, 17.388], [3.246, 5.79, 13.031], [7.116, 3.696, 15.29], [8.085, 7.78, 18.247], [7.399, 1.606, 11.963], [6.068, 0.51, 12.848], [7.794, 5.703, 16.78], [6.994, 9.763, 15.734], [10.308, 1.313, 19.698], [9.883, 7.301, 17.257], [1.363, 8.655, 16.499], [5.233, 9.675, 14.913], [3.648, 2.179, 15.31], [7.611, 8.752, 20.055], [7.7, 0.335, 14.125], [0.359, 3.907, 20.043], [3.824, 4.894, 20.646], [7.353, 0.795, 17.006], [4.514, 7.959, 18.191], [0.342, 4.114, 14.799], [1.967, 5.165, 19.699], [6.427, 8.468, 17.376], [8.216, 8.011, 15.398], [3.907, 7.215, 16.156], [0.156, 6.552, 19.743], [6.045, 4.169, 12.921], [7.752, 6.25, 19.559], [1.219, 5.858, 15.635], [6.522, 3.589, 17.911], [9.117, 1.392, 12.897], [2.236, 0.541, 15.06], [7.549, 3.823, 20.303], [3.281, 9.053, 15.536], [0.087, 7.782, 15.279], [9.238, 1.354, 17.953], [2.36, 6.826, 18.341], [3.013, 5.358, 16.514]]}, "structure_after_r2SCAN": {"cell_angstrom": [10.5, 10.5, 31.0], "elements": "Si O O Si Si O O O O Si O O O Si O Si O Si O O O O Si O Si Si Si Si O O Si O O O Si Si Si Si O O O O Si O O O Si O O O O O O O O Si O O O O O O O O O Si O Si O Si O Si O O O Hf O O Hf O Hf Hf Hf O O Hf Hf O Hf O O O Hf O Hf O O O O O Hf Hf O O Hf O Hf O O O O O O Hf Hf O O Hf O O O O O Hf O Hf O O O Hf O Hf O O O Hf Hf O O Hf O O O O O O Zr O Zr O Zr O O O O Zr O O O O O Zr Zr Zr O O O O O O O O Zr O O Zr Zr Zr O Zr", "tags": "011110101110101011011100011100110011010010000101001111111101111000100001212211212121211222211211112122212211112111122122121122222212211212112121111111111111111111111111111111111111", "positions_angstrom": [[6.169, 8.598, 8.648], [3.587, 2.934, 12.078], [9.795, 3.187, 9.767], [9.934, 9.799, 10.642], [6.595, 4.376, 14.601], [3.147, 6.063, 6.889], [2.26, 4.753, 10.918], [7.966, 6.501, 6.146], [5.391, 8.097, 9.96], [8.654, 6.189, 15.397], [5.22, 4.114, 15.443], [3.481, 0.656, 8.309], [5.489, 1.403, 17.032], [1.668, 5.991, 7.579], [6.515, 9.065, 12.134], [1.436, 3.488, 6.28], [2.51, 7.687, 14.218], [1.302, 0.384, 15.344], [7.749, 8.847, 8.84], [9.828, 3.279, 12.339], [5.022, 1.348, 10.337], [1.78, 7.158, 11.685], [9.06, 3.06, 6.626], [9.16, 4.525, 7.27], [2.323, 1.757, 8.496], [9.499, 4.165, 11.018], [6.463, 4.768, 11.565], [1.396, 6.058, 10.535], [2.502, 4.258, 5.267], [5.231, 5.897, 5.489], [9.104, 8.119, 9.305], [7.948, 4.614, 10.973], [0.892, 1.212, 9.018], [1.892, 6.64, 9.059], [5.639, 7.869, 11.54], [8.426, 3.784, 16.84], [6.396, 6.218, 6.633], [2.989, 7.109, 12.781], [6.425, 4.864, 7.57], [9.197, 1.808, 7.659], [7.257, 5.891, 14.644], [5.918, 7.503, 7.489], [6.14, 3.351, 6.993], [2.119, 2.193, 6.944], [5.834, 2.175, 8.063], [3.111, 2.844, 9.456], [3.899, 4.96, 5.916], [4.22, 8.034, 12.33], [10.445, 3.09, 5.685], [4.702, 3.563, 6.244], [1.588, 4.043, 13.456], [5.27, 1.508, 13.94], [10.366, 5.545, 10.746], [10.622, 10.419, 11.955], [6.18, 6.355, 11.71], [4.289, 2.8, 10.604], [5.378, 4.02, 10.592], [9.124, 0.616, 10.055], [7.493, 2.953, 6.111], [2.762, 3.214, 15.886], [9.061, 8.407, 10.951], [10.452, 9.085, 9.212], [1.061, 0.786, 16.893], [9.209, 6.753, 8.477], [0.376, 6.528, 6.658], [5.028, 0.92, 8.727], [10.093, 5.691, 14.828], [9.854, 1.72, 9.141], [5.696, 10.062, 8.227], [9.309, 6.097, 7.028], [1.32, 4.409, 7.64], [2.743, 4.285, 12.391], [8.492, 9.906, 24.102], [10.258, 8.644, 22.261], [3.238, 2.171, 25.868], [6.743, 3.542, 24.392], [10.13, 9.435, 18.47], [11.115, 1.654, 14.52], [4.994, 6.126, 25.495], [3.908, 0.788, 21.313], [3.242, 3.541, 24.395], [6.714, 1.221, 18.608], [10.242, 8.792, 24.395], [6.622, 8.455, 22.302], [6.745, 4.981, 25.919], [8.292, 1.934, 21.738], [1.593, 7.471, 21.823], [8.491, 7.38, 23.911], [1.494, 6.128, 25.495], [1.489, 7.38, 23.911], [10.242, 7.422, 25.868], [6.924, 5.946, 21.597], [5.253, 9.811, 21.288], [6.744, 10.231, 25.918], [1.67, 7.835, 18.56], [8.572, 0.906, 19.848], [6.242, 5.948, 18.643], [10.194, 6.14, 22.094], [3.239, 7.421, 25.87], [1.462, 8.869, 20.298], [3.241, 8.792, 24.396], [8.494, 6.127, 25.494], [4.987, 7.38, 23.912], [5.936, 10.078, 19.436], [1.492, 0.878, 25.493], [1.492, 9.905, 24.105], [1.364, 2.125, 21.646], [6.79, 3.329, 22.321], [3.12, 3.168, 22.208], [3.374, 8.554, 22.307], [1.488, 2.129, 23.909], [6.558, 0.794, 21.882], [9.945, 3.15, 16.856], [10.242, 4.775, 20.695], [8.434, 7.238, 21.817], [10.242, 10.23, 25.918], [4.986, 2.129, 23.909], [6.832, 4.555, 19.93], [1.494, 4.656, 24.105], [3.243, 10.23, 25.919], [3.046, 6.044, 21.786], [6.74, 2.172, 25.864], [4.947, 7.854, 20.36], [5.004, 6.662, 21.945], [3.245, 4.979, 25.92], [4.993, 0.878, 25.493], [10.239, 2.172, 25.864], [4.992, 4.656, 24.105], [6.74, 7.422, 25.866], [10.242, 3.543, 24.393], [10.404, 3.389, 22.252], [8.493, 0.879, 25.491], [4.992, 9.905, 24.105], [11.02, 9.507, 14.982], [3.713, 4.08, 18.294], [6.742, 8.793, 24.394], [4.998, 2.43, 21.741], [8.488, 2.132, 23.908], [5.974, 2.585, 19.9], [10.135, 9.921, 20.617], [10.243, 4.981, 25.918], [10.114, 0.865, 22.046], [8.493, 4.658, 24.103], [4.362, 9.265, 17.464], [3.567, 5.585, 12.959], [7.769, 3.47, 15.346], [8.871, 7.554, 18.456], [7.792, 1.444, 12.234], [6.598, 0.257, 13.178], [8.508, 5.458, 16.877], [7.771, 9.575, 15.901], [11.259, 1.104, 19.821], [10.636, 7.065, 17.522], [2.161, 8.362, 16.68], [5.985, 9.503, 15.048], [4.342, 1.922, 15.577], [8.606, 8.515, 20.266], [8.374, 0.14, 14.302], [1.419, 3.667, 20.206], [4.903, 4.729, 20.83], [8.233, 0.566, 17.202], [5.364, 7.768, 18.368], [0.982, 3.863, 15.29], [3.021, 4.951, 19.935], [7.254, 8.338, 17.575], [8.935, 7.795, 15.578], [4.729, 6.959, 16.297], [1.211, 6.284, 19.967], [6.389, 4.074, 13.04], [8.799, 5.998, 19.776], [1.896, 5.597, 16.012], [7.556, 3.291, 18.081], [9.616, 1.361, 12.961], [2.957, 0.261, 15.184], [8.618, 3.56, 20.495], [4.011, 8.762, 15.668], [0.775, 7.536, 15.481], [10.105, 1.078, 18.129], [3.328, 6.63, 18.534], [3.76, 5.155, 16.669]]}, "run_times": ["melt and quench of 2 cells with the learned potential PET-MAD, 64 runs (180 atoms): 3,702 to 5,894 s each on 4 vCPUs (AMD EPYC, Intel Xeon).", "r²SCAN relaxation, 128 runs (180 atoms): 91 to 1,520 s each on 16 vCPUs (AMD EPYC, Intel Xeon).", "HSE06 single point, 4 runs (180 atoms): 464 to 622 s each on 16 vCPUs (AMD EPYC)."]}